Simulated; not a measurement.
{"formula": "Gd0.333Y2.667GaO6", "space_group": "Cmc2_1", "property": "random alloy", "of": {"alloy": "(Gd1-xYx)3GaO6", "x": 0.889}, "method": {"name": "r²SCAN on a special quasirandom cell of 60 atoms, at 0 K and without the entropy of mixing; the gap is HSE06's without spin–orbit coupling, from that cell's highest filled level to its lowest empty one", "program": "The DFT code, and icet 4.0 for the arrangement", "known_error": "In our tests on crystals other than halides to which it gave 4 to 6 eV, HSE06 missed 14 measured band gaps by 0.4 eV on average, nearly always too narrow, and 28 edges of absorption by as much, either way."}, "notes": ["The gap is that of one small arrangement, whose outermost levels may lie on a few atoms, so it can differ in a larger cell.", "In our tests two codes' mixing energies differed by up to 1.3 meV per atom, which here would be 0.04 eV in the interaction parameter.", "r²SCAN can choose the wrong magnetic order for an end member, or give one to a crystal that really has none.", "The cell holds only 2 Gd atoms, so it is a rough stand-in for a random alloy.", "The distances are means over each shared site's 7 nearest atoms.", "Gd could take 2 kinds of site, and which it prefers wasn't sought."], "values": {"band_gap_eV": 5.42, "mixing_energy_meV_per_atom": 0.6, "interaction_parameter_eV_per_shared_site": 0.02, "formation_energy_eV_per_atom": -3.438, "net_spin_moment_μB_per_atom": 0.0, "mean_sizes_of_spin_moments_in_atomic_spheres_μB": {"Gd": 6.84}, "density_g_per_cm3": 5.67, "volume_Å3_per_atom": 13.32, "volume_above_vegards_law_percent": 0.0, "mean_nearest_neighbour_distances_Å": {"Gd–O": 2.37, "Y–O": 2.35}}, "structure": {"cell": {"a": 8.859, "b": 11.117, "c": 5.412}, "sites": [[{"Gd": 0.111, "Y": 0.889}, "4a", 0, 0.1026, 0], [{"Gd": 0.111, "Y": 0.889}, "8b", 0.1933, 0.3946, 0.0463], ["Ga", "4a", 0, 0.3071, 0.5782], ["O", "4a", 0, 0.2851, 0.2422], ["O", "4a", 0, 0.4601, 0.7213], ["O", "8b", 0.1575, 0.2365, 0.7552], ["O", "8b", 0.1605, 0.0164, 0.2742]], "relaxed_in": "r²SCAN", "starting_structure": "one between the relaxed Gd3GaO6 and Y3GaO6, both begun in the structure of Gd3GaO6, which is a measured one from the Crystallography Open Database"}, "ground_state": {"method": "r²SCAN", "program": "dft", "energy_above_hull_meV_per_atom": 1}, "notes_on_the_results": {"notes": ["The cell's spins were started in the antiferromagnetic order that was found for Gd3GaO6. No other start was tried, so a lower state may exist, and a real alloy's spins may be disordered. The mixing energy is taken from each end member's own lowest state, which for Y3GaO6 has no moments.", "The search for the arrangement kept half of the Y atoms on the sites of each direction of spin, as a random alloy has them on average.", "The structure is the supercell's average, in Gd3GaO6's symmetry, and the atoms lie up to 0.04 Å from its sites. A learned potential took the relaxation's first steps, and DFT finished it.", "The formation energy is relative to hcp Y (ferromagnetic in r²SCAN, unlike the real metal; the moments lower that metal by about 40 meV per Y atom), ferromagnetic hcp Gd, α-Ga and O₂ molecules."]}, "run_times": {"this_property": ["r²SCAN single point, 4 runs (20 atoms, spin-polarised): from 27 s (48 k-points, light settings) to 72 s (175 k-points) on 4 vCPUs, summing to 2.8 min.", "r²SCAN single point, 19 runs (spin-polarised): from 11 s (20 atoms, 48 k-points, light settings) to 4.4 min (60 atoms, 60 k-points) on 16 vCPUs, summing to 9.3 min.", "r²SCAN single point (20 atoms, 175 k-points, spin-polarised): 4 s on one H100 GPU.", "r²SCAN relaxation (20 atoms, 48 k-points, spin-polarised, 5 steps): 53 s on 4 vCPUs (Intel Xeon 6975P-C).", "r²SCAN relaxation (60 atoms, 18 k-points, spin-polarised, 5 steps): 3.0 min on 16 vCPUs (Intel Xeon).", "r²SCAN single point with band energies (20 atoms, 175 k-points, bands at 78 k-points, spin-polarised): 5 s on one H100 GPU.", "r²SCAN single point with band energies, 3 runs (spin-polarised): from 52 s (20 atoms, 175 k-points, bands at 10 k-points) to 11 min (60 atoms, 60 k-points, bands at 65 k-points) on 16 vCPUs, summing to 22 min.", "The learned potential PET-MAD, first guess at the structure, which DFT may not use (20 atoms): 13 s on 4 vCPUs (AMD EPYC).", "r²SCAN single point, 2 runs (20 atoms): 26 s (48 k-points, spin-polarised) and 29 s (180 k-points) on 4 vCPUs (AMD EPYC).", "r²SCAN relaxation (20 atoms, 48 k-points, 5 steps): 11 s on 16 vCPUs (AMD EPYC).", "r²SCAN single point with band energies (20 atoms, 48 k-points, bands at 67 k-points): 12 s on 16 vCPUs (AMD EPYC).", "r²SCAN single point with band energies (20 atoms, 48 k-points, bands at 16 k-points): 17 s on 4 vCPUs (AMD EPYC).", "The learned potential PET-OMat, relaxations of the shaken end members, with the choice of their supercell (60 atoms): 38 s on 4 vCPUs (AMD EPYC).", "icet and the learned potential PET-OMat, search for a special quasirandom structure, and its relaxation to start DFT from, 2 runs (60 atoms): 38 to 44 s each on 4 vCPUs (AMD EPYC).", "HSE06 single point with band energies (60 atoms, 8 k-points, bands at 1 k-point, spin-polarised): 3.1 min on 32 vCPUs (Intel Xeon).", "Together these used 11 vCPU-hours and 8 s of an H100.", "Its runs, timed or not, include those on its pure end members."]}}